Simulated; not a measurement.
{"formula": "Pb5Ge3O11", "space_group": "P3", "property": "the elastic constants, and the bulk, shear and Young's moduli", "method": {"name": "small strains, starting from the crystal as relaxed in r²SCAN+D3", "program": "our DFT code", "run_in": "r²SCAN+D3", "as_run": ["Our DFT code strained the relaxed crystal, in r²SCAN+D3."], "in_general": "The cell is strained slightly along each independent direction, its atoms are relaxed, and the elastic constants are read from the stresses, in the ground state's own method and magnetic order. The moduli are Hill's means for a dense polycrystal at 0 K. They say how a perfect crystal gives at first, and nothing of when it yields or breaks. Our DFT code, VASP or ABINIT gives the forces and stresses, and our own scripts fit the constants to them. Outside our DFT code they also relax the atoms, and they correct VASP's stress for its cutoff."}, "notes": ["Our DFT code strained the relaxed crystal, in r²SCAN+D3."], "structure": {"cell": {"a": 10.205, "c": 10.655}, "sites": [["Pb", "1a", 0, 0, 0], ["Pb", "1a", 0, 0, 0.3289], ["Pb", "1a", 0, 0, 0.6535], ["Pb", "1b", "1/3", "2/3", 0.325], ["Pb", "1b", "1/3", "2/3", 0.6667], ["Pb", "1b", "1/3", "2/3", 0.9923], ["Pb", "3d", 0.3995, 0.0655, 0.5108], ["Pb", "3d", 0.4106, 0.0831, 0.1468], ["Pb", "3d", 0.4152, 0.3394, 0.8461], ["Ge", "3d", 0.0557, 0.7159, 0.1708], ["Ge", "3d", 0.0526, 0.3272, 0.8333], ["Ge", "3d", 0.0637, 0.7093, 0.475], ["O", "3d", 0.0216, 0.6213, 0.3214], ["O", "3d", 0.0819, 0.8299, 0.8657], ["O", "3d", 0.1514, 0.526, 0.8315], ["O", "3d", 0.1672, 0.4194, 0.1608], ["O", "3d", 0.1721, 0.1618, 0.4918], ["O", "3d", 0.1922, 0.1437, 0.1618], ["O", "3d", 0.1905, 0.4547, 0.4757], ["O", "3d", 0.2901, 0.0431, 0.693], ["O", "3d", 0.354, 0.0934, 0.946], ["O", "3d", 0.43, 0.4223, 0.0604], ["O", "3d", 0.4332, 0.4292, 0.5875]], "relaxed_in": "r²SCAN+D3", "starting_structure": "a measured one from the Crystallography Open Database"}, "values": {"bulk_modulus_in_GPa": 40, "shear_modulus_in_GPa": 24, "Young's_modulus_in_GPa": 60}, "notes_on_the_results": {"notes": ["Elastic constants in GPa (atoms relaxed under strains of about 1%, x along a and y in the plane of a and b): C₁₁ = 69.5, C₁₂ = 25.0, C₁₃ = 18.3, C₃₃ = 95.2, C₄₄ = 21.7, C₁₄ = −0.1, C₁₅ = −2.1.", "A polycrystal, by Hill's mean: bulk modulus 39.5 GPa, shear modulus 24.1 GPa, Young's modulus 60.1 GPa, Poisson's ratio 0.25."]}, "run_times": {"this_calculation": ["Our DFT code, r²SCAN+D3 relaxation in a fixed cell for the elastic constants, 5 runs (57 atoms, 3×3×3 k-mesh): from 2.5 min (6 steps) to 5.9 min (7 steps) on 16 vCPUs, summing to 20 min."]}}